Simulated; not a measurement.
{"formula": "EuF2", "space_group": "Fm-3m", "property": "the optical frequencies, with the atoms that move in each", "method": {"name": "lattice dynamics at Γ, starting from the crystal as relaxed in vdW-DF3-opt2", "program": "VASP 6.6.1", "run_in": "vdW-DF3-opt2", "as_run": ["VASP calculated the vibrations at Γ from displacements in vdW-DF3-opt2, for the relaxed crystal, in its magnetic order."], "in_general": "The harmonic frequencies at the zone centre of the primitive cell are calculated in the ground state's own method and magnetic order, for a metal or an insulator. They leave out the longitudinal shift, anharmonicity and the rest of the zone, so they can't show that a crystal is stable. Against 15 or more crystals' measurements, r²SCAN's and HSE06's highest frequency was typically 2 or 3% off, more if soft. Our DFT code gives the force constants, or VASP the forces on displaced atoms, from which our own scripts take them. The scripts impose the crystal's symmetry and the acoustic sum rule, and find the modes.", "caveats": ["The ground state's runs didn't search the filling of the open d or f shell, so a state of lower energy, perhaps with a gap, may have been missed."]}, "notes": ["VASP calculated the vibrations at Γ from displacements in vdW-DF3-opt2, for the relaxed crystal, in its magnetic order."], "structure": {"cell": {"a": 5.799}, "sites": [["Eu", "4a", 0, 0, 0], ["F", "8c", 0.25, 0.25, 0.25]], "relaxed_in": "vdW-DF3-opt2", "starting_structure": "a measured one from the Crystallography Open Database"}, "values": {"lowest_optical_vibration_at_Γ_in_cm⁻¹": 177, "highest_vibration_at_Γ_without_the_longitudinal_shift_in_cm⁻¹": 281}, "notes_on_the_results": {"notes": ["Optical vibrations at Γ in cm⁻¹, each with the element that has the largest share of its kinetic energy: 177 (×3, 80% F), 281 (×3, 100% F).", "Each element's frequency in cm⁻¹, if one of its atoms moved in every primitive cell, all in step, with the other atoms held, as a root mean square over sites and directions: Eu 79 and F 228. The root mean square of all the frequencies at Γ, with the three acoustic ones as zero, is 192 cm⁻¹."]}, "run_times": {"this_calculation": ["VASP, vdW-DF3-opt2 forces in one displaced cell for Γ phonons, 2 runs (3 atoms, 16×16×16 k-mesh, spin-polarised): 4.2 to 5.8 min each on 16 vCPUs (Intel Xeon)."]}}